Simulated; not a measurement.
{"series": "Quadrupole couplings: pairs of H in oxygen vacancies in amorphous InGaZnO₄ of low density (5.24 g/cm³)", "what_changes": "the site", "about": "These values are gathered from the members' own records, and the series may have further members that aren't given here. A pair of members is compared in the methods that have both. The methods disagree on it if two put it in opposite orders, each by more than any stated margin, and it's otherwise too close to tell if one is within that margin. Signs are counted likewise. A percentage is null where the mean size is within the margin. Agreement between methods doesn't show that they're right.", "quantities": [{"quantity": "the size of ⁷¹Ga's C_Q at the nearest metal to an H on metal at charge 0, in MHz", "methods_and_checks": ["Plane-wave PAW DFT in VASP 6.6.1, with the potentials In_d, Ga_d_GW, Zn, O and H, at 450 eV, in a periodic amorphous cell of about 72 metal atoms, made self-consistent at the one k-point (¼, ¼, ¼). Each run begins with a rough one in PBEsol, which in a charged cell gives a BRMIX warning, as it starts from neutral atoms. Every run is a single point at a structure that r²SCAN relaxed in our DFT code, in a cell that a learned potential had quenched. A defect's structure is a minimum from a search about one site. It needn't be the lowest there, nor its charge the stable one. The cell has one defect for about 100 O, and a uniform background cancels any charge. Its O are matched to the perfect film's by the least movement, which also names any vacant site, and a distance from the defect is from the nearest of that site and its H. r²SCAN and LAK are meta-GGAs, and HSE06 is a screened hybrid. A quadrupole coupling, as NMR sees it, is C_Q = eQV_zz/h, where V_zz is the largest principal value in size of the electric field gradient at the nucleus, with the atoms at rest and no spin. η is that tensor's asymmetry, from 0 to 1, and near 1 the sign of C_Q means little. Q is 2.85783 for ²H, −25.58 for ¹⁷O, 772 for ¹¹⁵In, 107 for ⁷¹Ga and 122 for ⁶⁷Zn, in mb (Pyykkö, Mol. Phys. 116, 1328, 2018), the last good to 8%. The cores are frozen, so their polarisation is left out. The atoms described are any H, any hydroxyl's O, the nearest metal to any H on metal and, where electrons are trapped, the nearby metal or pair of metals whose spheres gain most s electrons in r²SCAN. Beside an H, those must also match the metals that hold the electrons in our DFT code. If that leaves no O or no metal, the most changed one is added, which is that within 4 Å whose 1s level the defect moves most, up or down. In, Ga and Zn count as bonded to O within 2.65, 2.35 and 2.5 Å, and to H within 2.45, 2.2 and 2.25, and H to O within 1.3. Against PySCF's r²SCAN with all electrons in 11 small molecules, the gradients at In, Ga and Zn were on average 10 to 12% too small with the usual potentials, and 2 to 4% with semicore ones, which free the next s and p shells. With either they were about 4% too small at O, and 3% too large at H. In four cells of amorphous InGaZnO₄, semicore potentials raised In's by 10%, Ga's by 9% and Zn's by 4%. No value here is corrected for that. In five defects' cells with the usual potentials, a cutoff of 600 eV or four k-points moved an element's in r²SCAN by under 1% on average. No larger cell was tried, and no second code has repeated a film. Against seven measured couplings of Zn, Ga and O in crystalline oxides and hydroxides, r²SCAN's median miss was 20%, which misses our bar of 15%, LAK's 20% and HSE06's 18%. r²SCAN's were 20 to 26% too small at three Ga, 43% at the one Zn, and up to 17% too large at three O. With semicore potentials, which we tried afterwards, its median miss was 18%. We found none at In or H, or in a film."], "members": [{"note": "Its form leaves a lasting rearrangement of the film.", "r²SCAN": 12.2, "LAK": 12.3, "HSE06": 12.5}, {"member": "cell 3, site 140, Ga 34 (3 O and 1 H)", "note": "Its form leaves a lasting rearrangement of the film.", "r²SCAN": 17.2, "LAK": 17.1, "HSE06": 17.7}, {"member": "cell 5, site 151, Ga 25 (3 O and 1 H)", "r²SCAN": 26.5, "LAK": 26.5, "HSE06": 27.2}, {"member": "cell 5, site 151, Ga 42 (4 O and 1 H)", "r²SCAN": 14.6, "LAK": 14.7, "HSE06": 14.9}, {"member": "cell 6, site 159, Ga 43 (3 O and 1 H)", "r²SCAN": 24.7, "LAK": 24.6, "HSE06": 25.4}, {"member": "cell 6, site 159, Ga 46 (3 O and 1 H)", "r²SCAN": 12.4, "LAK": 12.4, "HSE06": 12.7}, {"member": "cell 7, site 142, Ga 41 (3 O and 1 H)", "note": "Its form leaves a lasting rearrangement of the film.", "r²SCAN": 17.2, "LAK": 17.2, "HSE06": 17.7}, {"member": "cell 8, site 75, Ga 25 (3 O and 1 H)", "r²SCAN": 13.6, "LAK": 13.5, "HSE06": 14.2}]}, {"quantity": "the size of ⁷¹Ga's C_Q at the nearest metal to an H on metal at charge +2, in MHz", "methods_and_checks": ["Plane-wave PAW DFT in VASP 6.6.1, with the potentials In_d, Ga_d_GW, Zn, O and H, at 450 eV, in a periodic amorphous cell of about 72 metal atoms, made self-consistent at the one k-point (¼, ¼, ¼). Each run begins with a rough one in PBEsol, which in a charged cell gives a BRMIX warning, as it starts from neutral atoms. Every run is a single point at a structure that r²SCAN relaxed in our DFT code, in a cell that a learned potential had quenched. A defect's structure is a minimum from a search about one site. It needn't be the lowest there, nor its charge the stable one. The cell has one defect for about 100 O, and a uniform background cancels any charge. Its O are matched to the perfect film's by the least movement, which also names any vacant site, and a distance from the defect is from the nearest of that site and its H. r²SCAN and LAK are meta-GGAs, and HSE06 is a screened hybrid. A quadrupole coupling, as NMR sees it, is C_Q = eQV_zz/h, where V_zz is the largest principal value in size of the electric field gradient at the nucleus, with the atoms at rest and no spin. η is that tensor's asymmetry, from 0 to 1, and near 1 the sign of C_Q means little. Q is 2.85783 for ²H, −25.58 for ¹⁷O, 772 for ¹¹⁵In, 107 for ⁷¹Ga and 122 for ⁶⁷Zn, in mb (Pyykkö, Mol. Phys. 116, 1328, 2018), the last good to 8%. The cores are frozen, so their polarisation is left out. The atoms described are any H, any hydroxyl's O, the nearest metal to any H on metal and, where electrons are trapped, the nearby metal or pair of metals whose spheres gain most s electrons in r²SCAN. Beside an H, those must also match the metals that hold the electrons in our DFT code. If that leaves no O or no metal, the most changed one is added, which is that within 4 Å whose 1s level the defect moves most, up or down. In, Ga and Zn count as bonded to O within 2.65, 2.35 and 2.5 Å, and to H within 2.45, 2.2 and 2.25, and H to O within 1.3. Against PySCF's r²SCAN with all electrons in 11 small molecules, the gradients at In, Ga and Zn were on average 10 to 12% too small with the usual potentials, and 2 to 4% with semicore ones, which free the next s and p shells. With either they were about 4% too small at O, and 3% too large at H. In four cells of amorphous InGaZnO₄, semicore potentials raised In's by 10%, Ga's by 9% and Zn's by 4%. No value here is corrected for that. In five defects' cells with the usual potentials, a cutoff of 600 eV or four k-points moved an element's in r²SCAN by under 1% on average. No larger cell was tried, and no second code has repeated a film. Against seven measured couplings of Zn, Ga and O in crystalline oxides and hydroxides, r²SCAN's median miss was 20%, which misses our bar of 15%, LAK's 20% and HSE06's 18%. r²SCAN's were 20 to 26% too small at three Ga, 43% at the one Zn, and up to 17% too large at three O. With semicore potentials, which we tried afterwards, its median miss was 18%. We found none at In or H, or in a film."], "members": [{"r²SCAN": 9.6, "LAK": 9.8, "HSE06": 9.8}, {"member": "cell 3, site 140, Ga 34 (3 O and 1 H)", "r²SCAN": 19.8, "LAK": 19.8, "HSE06": 20.5}, {"member": "cell 5, site 151, Ga 42 (4 O and 1 H)", "r²SCAN": 9.9, "LAK": 9.9, "HSE06": 10.6}, {"member": "cell 6, site 159, Ga 46 (3 O and 1 H)", "r²SCAN": 10.4, "LAK": 10.3, "HSE06": 10.7}, {"member": "cell 7, site 142, Ga 41 (3 O and 1 H)", "note": "Its form leaves a lasting rearrangement of the film.", "r²SCAN": 21.3, "LAK": 21.4, "HSE06": 22.7}, {"member": "cell 8, site 75, Ga 25 (3 O and 1 H)", "r²SCAN": 13.5, "LAK": 13.4, "HSE06": 14.1}], "agreement": {"margin": 0.2, "all methods": {"on_each_member's_sign": {"agree": 6, "disagree": 0}, "on_each_pair's_order": {"agree": 13, "disagree": 0, "too_close_to_tell": 2}}, "LAK against r²SCAN": {"on_each_member's_sign": {"agree": 6, "disagree": 0}, "on_each_pair's_order": {"agree": 14, "disagree": 0, "too_close_to_tell": 1}, "mean_difference": 0.0167, "mean_absolute_difference_as_percent_of_the_mean_size": 0.6, "mean_absolute_difference_in_changes_between_members_as_percent_of_their_mean_size": 2.3}, "HSE06 against r²SCAN": {"on_each_member's_sign": {"agree": 6, "disagree": 0}, "on_each_pair's_order": {"agree": 14, "disagree": 0, "too_close_to_tell": 1}, "mean_difference": 0.65, "mean_absolute_difference_as_percent_of_the_mean_size": 4.6, "mean_absolute_difference_in_changes_between_members_as_percent_of_their_mean_size": 8.0}}}, {"quantity": "the size of ²H's C_Q at an H on metal at charge 0, in MHz", "methods_and_checks": ["Plane-wave PAW DFT in VASP 6.6.1, with the potentials In_d, Ga_d_GW, Zn, O and H, at 450 eV, in a periodic amorphous cell of about 72 metal atoms, made self-consistent at the one k-point (¼, ¼, ¼). Each run begins with a rough one in PBEsol, which in a charged cell gives a BRMIX warning, as it starts from neutral atoms. Every run is a single point at a structure that r²SCAN relaxed in our DFT code, in a cell that a learned potential had quenched. A defect's structure is a minimum from a search about one site. It needn't be the lowest there, nor its charge the stable one. The cell has one defect for about 100 O, and a uniform background cancels any charge. Its O are matched to the perfect film's by the least movement, which also names any vacant site, and a distance from the defect is from the nearest of that site and its H. r²SCAN and LAK are meta-GGAs, and HSE06 is a screened hybrid. A quadrupole coupling, as NMR sees it, is C_Q = eQV_zz/h, where V_zz is the largest principal value in size of the electric field gradient at the nucleus, with the atoms at rest and no spin. η is that tensor's asymmetry, from 0 to 1, and near 1 the sign of C_Q means little. Q is 2.85783 for ²H, −25.58 for ¹⁷O, 772 for ¹¹⁵In, 107 for ⁷¹Ga and 122 for ⁶⁷Zn, in mb (Pyykkö, Mol. Phys. 116, 1328, 2018), the last good to 8%. The cores are frozen, so their polarisation is left out. The atoms described are any H, any hydroxyl's O, the nearest metal to any H on metal and, where electrons are trapped, the nearby metal or pair of metals whose spheres gain most s electrons in r²SCAN. Beside an H, those must also match the metals that hold the electrons in our DFT code. If that leaves no O or no metal, the most changed one is added, which is that within 4 Å whose 1s level the defect moves most, up or down. In, Ga and Zn count as bonded to O within 2.65, 2.35 and 2.5 Å, and to H within 2.45, 2.2 and 2.25, and H to O within 1.3. Against PySCF's r²SCAN with all electrons in 11 small molecules, the gradients at In, Ga and Zn were on average 10 to 12% too small with the usual potentials, and 2 to 4% with semicore ones, which free the next s and p shells. With either they were about 4% too small at O, and 3% too large at H. In four cells of amorphous InGaZnO₄, semicore potentials raised In's by 10%, Ga's by 9% and Zn's by 4%. No value here is corrected for that. In five defects' cells with the usual potentials, a cutoff of 600 eV or four k-points moved an element's in r²SCAN by under 1% on average. No larger cell was tried, and no second code has repeated a film. Against seven measured couplings of Zn, Ga and O in crystalline oxides and hydroxides, r²SCAN's median miss was 20%, which misses our bar of 15%, LAK's 20% and HSE06's 18%. r²SCAN's were 20 to 26% too small at three Ga, 43% at the one Zn, and up to 17% too large at three O. With semicore potentials, which we tried afterwards, its median miss was 18%. We found none at In or H, or in a film."], "members": [{"note": "Its form leaves a lasting rearrangement of the film.", "r²SCAN": 0.07, "LAK": 0.073, "HSE06": 0.072}, {"note": "Its form leaves a lasting rearrangement of the film."}, {"r²SCAN": 0.052, "LAK": 0.055, "HSE06": 0.053}, {"r²SCAN": 0.05, "LAK": 0.052, "HSE06": 0.051}, {"note": "Its form leaves a lasting rearrangement of the film.", "r²SCAN": 0.077, "LAK": 0.081}, {"note": "Its form leaves a lasting rearrangement of the film.", "r²SCAN": 0.057, "LAK": 0.059, "HSE06": 0.059}, {"note": "Its form leaves a lasting rearrangement of the film.", "r²SCAN": 0.032, "LAK": 0.034, "HSE06": 0.033}, {"note": "Its form leaves a lasting rearrangement of the film.", "r²SCAN": 0.058, "LAK": 0.061, "HSE06": 0.061}, {"r²SCAN": 0.085, "LAK": 0.087, "HSE06": 0.087}, {"r²SCAN": 0.071, "LAK": 0.074, "HSE06": 0.072}, {"r²SCAN": 0.077, "LAK": 0.08, "HSE06": 0.077}, {"note": "Its form leaves a lasting rearrangement of the film.", "r²SCAN": 0.072, "HSE06": 0.073}, {"note": "Its form leaves a lasting rearrangement of the film.", "r²SCAN": 0.06, "LAK": 0.062, "HSE06": 0.062}, {"r²SCAN": 0.084, "LAK": 0.088, "HSE06": 0.087}, {"r²SCAN": 0.057, "LAK": 0.06, "HSE06": 0.058}]}, {"quantity": "the size of ²H's C_Q at an H on metal at charge +2, in MHz", "methods_and_checks": ["Plane-wave PAW DFT in VASP 6.6.1, with the potentials In_d, Ga_d_GW, Zn, O and H, at 450 eV, in a periodic amorphous cell of about 72 metal atoms, made self-consistent at the one k-point (¼, ¼, ¼). Each run begins with a rough one in PBEsol, which in a charged cell gives a BRMIX warning, as it starts from neutral atoms. Every run is a single point at a structure that r²SCAN relaxed in our DFT code, in a cell that a learned potential had quenched. A defect's structure is a minimum from a search about one site. It needn't be the lowest there, nor its charge the stable one. The cell has one defect for about 100 O, and a uniform background cancels any charge. Its O are matched to the perfect film's by the least movement, which also names any vacant site, and a distance from the defect is from the nearest of that site and its H. r²SCAN and LAK are meta-GGAs, and HSE06 is a screened hybrid. A quadrupole coupling, as NMR sees it, is C_Q = eQV_zz/h, where V_zz is the largest principal value in size of the electric field gradient at the nucleus, with the atoms at rest and no spin. η is that tensor's asymmetry, from 0 to 1, and near 1 the sign of C_Q means little. Q is 2.85783 for ²H, −25.58 for ¹⁷O, 772 for ¹¹⁵In, 107 for ⁷¹Ga and 122 for ⁶⁷Zn, in mb (Pyykkö, Mol. Phys. 116, 1328, 2018), the last good to 8%. The cores are frozen, so their polarisation is left out. The atoms described are any H, any hydroxyl's O, the nearest metal to any H on metal and, where electrons are trapped, the nearby metal or pair of metals whose spheres gain most s electrons in r²SCAN. Beside an H, those must also match the metals that hold the electrons in our DFT code. If that leaves no O or no metal, the most changed one is added, which is that within 4 Å whose 1s level the defect moves most, up or down. In, Ga and Zn count as bonded to O within 2.65, 2.35 and 2.5 Å, and to H within 2.45, 2.2 and 2.25, and H to O within 1.3. Against PySCF's r²SCAN with all electrons in 11 small molecules, the gradients at In, Ga and Zn were on average 10 to 12% too small with the usual potentials, and 2 to 4% with semicore ones, which free the next s and p shells. With either they were about 4% too small at O, and 3% too large at H. In four cells of amorphous InGaZnO₄, semicore potentials raised In's by 10%, Ga's by 9% and Zn's by 4%. No value here is corrected for that. In five defects' cells with the usual potentials, a cutoff of 600 eV or four k-points moved an element's in r²SCAN by under 1% on average. No larger cell was tried, and no second code has repeated a film. Against seven measured couplings of Zn, Ga and O in crystalline oxides and hydroxides, r²SCAN's median miss was 20%, which misses our bar of 15%, LAK's 20% and HSE06's 18%. r²SCAN's were 20 to 26% too small at three Ga, 43% at the one Zn, and up to 17% too large at three O. With semicore potentials, which we tried afterwards, its median miss was 18%. We found none at In or H, or in a film."], "members": [{"r²SCAN": 0.073}, {"r²SCAN": 0.05, "LAK": 0.052, "HSE06": 0.051}, {"r²SCAN": 0.072, "HSE06": 0.073}, {"r²SCAN": 0.056, "LAK": 0.057, "HSE06": 0.057}, {"r²SCAN": 0.073}, {"LAK": 0.068, "HSE06": 0.067}, {"note": "Its form leaves a lasting rearrangement of the film.", "LAK": 0.079, "HSE06": 0.079}, {"LAK": 0.081, "HSE06": 0.081}]}, {"quantity": "the size of ²H's C_Q at a hydroxyl's H at charge +2, in MHz", "methods_and_checks": ["Plane-wave PAW DFT in VASP 6.6.1, with the potentials In_d, Ga_d_GW, Zn, O and H, at 450 eV, in a periodic amorphous cell of about 72 metal atoms, made self-consistent at the one k-point (¼, ¼, ¼). Each run begins with a rough one in PBEsol, which in a charged cell gives a BRMIX warning, as it starts from neutral atoms. Every run is a single point at a structure that r²SCAN relaxed in our DFT code, in a cell that a learned potential had quenched. A defect's structure is a minimum from a search about one site. It needn't be the lowest there, nor its charge the stable one. The cell has one defect for about 100 O, and a uniform background cancels any charge. Its O are matched to the perfect film's by the least movement, which also names any vacant site, and a distance from the defect is from the nearest of that site and its H. r²SCAN and LAK are meta-GGAs, and HSE06 is a screened hybrid. A quadrupole coupling, as NMR sees it, is C_Q = eQV_zz/h, where V_zz is the largest principal value in size of the electric field gradient at the nucleus, with the atoms at rest and no spin. η is that tensor's asymmetry, from 0 to 1, and near 1 the sign of C_Q means little. Q is 2.85783 for ²H, −25.58 for ¹⁷O, 772 for ¹¹⁵In, 107 for ⁷¹Ga and 122 for ⁶⁷Zn, in mb (Pyykkö, Mol. Phys. 116, 1328, 2018), the last good to 8%. The cores are frozen, so their polarisation is left out. The atoms described are any H, any hydroxyl's O, the nearest metal to any H on metal and, where electrons are trapped, the nearby metal or pair of metals whose spheres gain most s electrons in r²SCAN. Beside an H, those must also match the metals that hold the electrons in our DFT code. If that leaves no O or no metal, the most changed one is added, which is that within 4 Å whose 1s level the defect moves most, up or down. In, Ga and Zn count as bonded to O within 2.65, 2.35 and 2.5 Å, and to H within 2.45, 2.2 and 2.25, and H to O within 1.3. Against PySCF's r²SCAN with all electrons in 11 small molecules, the gradients at In, Ga and Zn were on average 10 to 12% too small with the usual potentials, and 2 to 4% with semicore ones, which free the next s and p shells. With either they were about 4% too small at O, and 3% too large at H. In four cells of amorphous InGaZnO₄, semicore potentials raised In's by 10%, Ga's by 9% and Zn's by 4%. No value here is corrected for that. In five defects' cells with the usual potentials, a cutoff of 600 eV or four k-points moved an element's in r²SCAN by under 1% on average. No larger cell was tried, and no second code has repeated a film. Against seven measured couplings of Zn, Ga and O in crystalline oxides and hydroxides, r²SCAN's median miss was 20%, which misses our bar of 15%, LAK's 20% and HSE06's 18%. r²SCAN's were 20 to 26% too small at three Ga, 43% at the one Zn, and up to 17% too large at three O. With semicore potentials, which we tried afterwards, its median miss was 18%. We found none at In or H, or in a film."], "members": [{"r²SCAN": 0.267, "LAK": 0.266, "HSE06": 0.269}, {"r²SCAN": 0.31, "LAK": 0.312, "HSE06": 0.312}, {"r²SCAN": 0.292, "LAK": 0.292, "HSE06": 0.294}, {"r²SCAN": 0.211, "LAK": 0.209, "HSE06": 0.211}, {"r²SCAN": 0.18, "LAK": 0.178, "HSE06": 0.181}, {"r²SCAN": 0.291, "LAK": 0.291, "HSE06": 0.292}, {"note": "Its form leaves a lasting rearrangement of the film.", "r²SCAN": 0.258, "LAK": 0.258, "HSE06": 0.259}, {"r²SCAN": 0.295, "LAK": 0.297, "HSE06": 0.297}], "agreement": {"margin": 0.002, "all methods": {"on_each_member's_sign": {"agree": 8, "disagree": 0}, "on_each_pair's_order": {"agree": 27, "disagree": 0, "too_close_to_tell": 1}}, "LAK against r²SCAN": {"on_each_member's_sign": {"agree": 8, "disagree": 0}, "on_each_pair's_order": {"agree": 27, "disagree": 0, "too_close_to_tell": 1}, "mean_difference": -0.000125, "mean_absolute_difference_as_percent_of_the_mean_size": 0.4, "mean_absolute_difference_in_changes_between_members_as_percent_of_their_mean_size": 3.5}, "HSE06 against r²SCAN": {"on_each_member's_sign": {"agree": 8, "disagree": 0}, "on_each_pair's_order": {"agree": 27, "disagree": 0, "too_close_to_tell": 1}, "mean_difference": 0.00138, "mean_absolute_difference_as_percent_of_the_mean_size": 0.5, "mean_absolute_difference_in_changes_between_members_as_percent_of_their_mean_size": 1.6}}}, {"quantity": "the size of ¹⁷O's C_Q at the most changed O within 4 Å at charge 0, in MHz", "methods_and_checks": ["Plane-wave PAW DFT in VASP 6.6.1, with the potentials In_d, Ga_d_GW, Zn, O and H, at 450 eV, in a periodic amorphous cell of about 72 metal atoms, made self-consistent at the one k-point (¼, ¼, ¼). Each run begins with a rough one in PBEsol, which in a charged cell gives a BRMIX warning, as it starts from neutral atoms. Every run is a single point at a structure that r²SCAN relaxed in our DFT code, in a cell that a learned potential had quenched. A defect's structure is a minimum from a search about one site. It needn't be the lowest there, nor its charge the stable one. The cell has one defect for about 100 O, and a uniform background cancels any charge. Its O are matched to the perfect film's by the least movement, which also names any vacant site, and a distance from the defect is from the nearest of that site and its H. r²SCAN and LAK are meta-GGAs, and HSE06 is a screened hybrid. A quadrupole coupling, as NMR sees it, is C_Q = eQV_zz/h, where V_zz is the largest principal value in size of the electric field gradient at the nucleus, with the atoms at rest and no spin. η is that tensor's asymmetry, from 0 to 1, and near 1 the sign of C_Q means little. Q is 2.85783 for ²H, −25.58 for ¹⁷O, 772 for ¹¹⁵In, 107 for ⁷¹Ga and 122 for ⁶⁷Zn, in mb (Pyykkö, Mol. Phys. 116, 1328, 2018), the last good to 8%. The cores are frozen, so their polarisation is left out. The atoms described are any H, any hydroxyl's O, the nearest metal to any H on metal and, where electrons are trapped, the nearby metal or pair of metals whose spheres gain most s electrons in r²SCAN. Beside an H, those must also match the metals that hold the electrons in our DFT code. If that leaves no O or no metal, the most changed one is added, which is that within 4 Å whose 1s level the defect moves most, up or down. In, Ga and Zn count as bonded to O within 2.65, 2.35 and 2.5 Å, and to H within 2.45, 2.2 and 2.25, and H to O within 1.3. Against PySCF's r²SCAN with all electrons in 11 small molecules, the gradients at In, Ga and Zn were on average 10 to 12% too small with the usual potentials, and 2 to 4% with semicore ones, which free the next s and p shells. With either they were about 4% too small at O, and 3% too large at H. In four cells of amorphous InGaZnO₄, semicore potentials raised In's by 10%, Ga's by 9% and Zn's by 4%. No value here is corrected for that. In five defects' cells with the usual potentials, a cutoff of 600 eV or four k-points moved an element's in r²SCAN by under 1% on average. No larger cell was tried, and no second code has repeated a film. Against seven measured couplings of Zn, Ga and O in crystalline oxides and hydroxides, r²SCAN's median miss was 20%, which misses our bar of 15%, LAK's 20% and HSE06's 18%. r²SCAN's were 20 to 26% too small at three Ga, 43% at the one Zn, and up to 17% too large at three O. With semicore potentials, which we tried afterwards, its median miss was 18%. We found none at In or H, or in a film."], "members": [{"note": "Its form leaves a lasting rearrangement of the film.", "r²SCAN": 4.27, "LAK": 3.99, "HSE06": 4.42}, {"member": "cell 2, site 117, O 134 (Ga2Zn2)", "r²SCAN": 3.74, "LAK": 3.51, "HSE06": 3.89}, {"member": "cell 3, site 140, O 159 (GaZn2)", "note": "Its form leaves a lasting rearrangement of the film.", "r²SCAN": 4.6, "LAK": 4.33, "HSE06": 4.68}, {"member": "cell 4, site 124, O 126 (InGa2Zn)", "note": "Its form leaves a lasting rearrangement of the film.", "r²SCAN": 2.67, "LAK": 2.55, "HSE06": 2.78}, {"member": "cell 5, site 151, O 111 (In2Ga2)", "r²SCAN": 1.79, "LAK": 1.66, "HSE06": 1.91}, {"member": "cell 6, site 159, O 115 (In3Ga)", "r²SCAN": 1.13, "LAK": 1.1, "HSE06": 1.19}, {"note": "Its form leaves a lasting rearrangement of the film.", "r²SCAN": 4.74, "LAK": 4.42, "HSE06": 4.96}, {"member": "cell 8, site 75, O 108 (GaZn2)", "r²SCAN": 4.94, "LAK": 4.64, "HSE06": 5.11}]}, {"quantity": "the size of ¹⁷O's C_Q at a hydroxyl's O at charge +2, in MHz", "methods_and_checks": ["Plane-wave PAW DFT in VASP 6.6.1, with the potentials In_d, Ga_d_GW, Zn, O and H, at 450 eV, in a periodic amorphous cell of about 72 metal atoms, made self-consistent at the one k-point (¼, ¼, ¼). Each run begins with a rough one in PBEsol, which in a charged cell gives a BRMIX warning, as it starts from neutral atoms. Every run is a single point at a structure that r²SCAN relaxed in our DFT code, in a cell that a learned potential had quenched. A defect's structure is a minimum from a search about one site. It needn't be the lowest there, nor its charge the stable one. The cell has one defect for about 100 O, and a uniform background cancels any charge. Its O are matched to the perfect film's by the least movement, which also names any vacant site, and a distance from the defect is from the nearest of that site and its H. r²SCAN and LAK are meta-GGAs, and HSE06 is a screened hybrid. A quadrupole coupling, as NMR sees it, is C_Q = eQV_zz/h, where V_zz is the largest principal value in size of the electric field gradient at the nucleus, with the atoms at rest and no spin. η is that tensor's asymmetry, from 0 to 1, and near 1 the sign of C_Q means little. Q is 2.85783 for ²H, −25.58 for ¹⁷O, 772 for ¹¹⁵In, 107 for ⁷¹Ga and 122 for ⁶⁷Zn, in mb (Pyykkö, Mol. Phys. 116, 1328, 2018), the last good to 8%. The cores are frozen, so their polarisation is left out. The atoms described are any H, any hydroxyl's O, the nearest metal to any H on metal and, where electrons are trapped, the nearby metal or pair of metals whose spheres gain most s electrons in r²SCAN. Beside an H, those must also match the metals that hold the electrons in our DFT code. If that leaves no O or no metal, the most changed one is added, which is that within 4 Å whose 1s level the defect moves most, up or down. In, Ga and Zn count as bonded to O within 2.65, 2.35 and 2.5 Å, and to H within 2.45, 2.2 and 2.25, and H to O within 1.3. Against PySCF's r²SCAN with all electrons in 11 small molecules, the gradients at In, Ga and Zn were on average 10 to 12% too small with the usual potentials, and 2 to 4% with semicore ones, which free the next s and p shells. With either they were about 4% too small at O, and 3% too large at H. In four cells of amorphous InGaZnO₄, semicore potentials raised In's by 10%, Ga's by 9% and Zn's by 4%. No value here is corrected for that. In five defects' cells with the usual potentials, a cutoff of 600 eV or four k-points moved an element's in r²SCAN by under 1% on average. No larger cell was tried, and no second code has repeated a film. Against seven measured couplings of Zn, Ga and O in crystalline oxides and hydroxides, r²SCAN's median miss was 20%, which misses our bar of 15%, LAK's 20% and HSE06's 18%. r²SCAN's were 20 to 26% too small at three Ga, 43% at the one Zn, and up to 17% too large at three O. With semicore potentials, which we tried afterwards, its median miss was 18%. We found none at In or H, or in a film."], "members": [{"r²SCAN": 5.38, "LAK": 5.62, "HSE06": 5.38}, {"r²SCAN": 6.92, "LAK": 7.18, "HSE06": 6.88}, {"member": "cell 3, site 140, O 132 (InZn2)", "r²SCAN": 6.27, "LAK": 6.64, "HSE06": 6.19}, {"member": "cell 4, site 124, O 90 (InGa)", "r²SCAN": 5.96, "LAK": 5.79, "HSE06": 6.08}, {"member": "cell 5, site 151, O 163 (In3)", "r²SCAN": 3.79, "LAK": 3.96, "HSE06": 3.85}, {"member": "cell 6, site 159, O 119 (In2)", "r²SCAN": 6.97, "LAK": 6.91, "HSE06": 7.11}, {"member": "cell 7, site 142, O 103 (In2)", "note": "Its form leaves a lasting rearrangement of the film.", "r²SCAN": 6.49, "LAK": 6.69, "HSE06": 6.7}, {"member": "cell 8, site 75, O 137 (GaZn)", "r²SCAN": 7.7, "LAK": 7.45, "HSE06": 7.81}], "agreement": {"margin": 0.02, "all methods": {"on_each_member's_sign": {"agree": 8, "disagree": 0}, "on_each_pair's_order": {"agree": 27, "disagree": 1}}, "LAK against r²SCAN": {"on_each_member's_sign": {"agree": 8, "disagree": 0}, "on_each_pair's_order": {"agree": 27, "disagree": 1}, "mean_difference": 0.095, "mean_absolute_difference_as_percent_of_the_mean_size": 3.5, "mean_absolute_difference_in_changes_between_members_as_percent_of_their_mean_size": 19.3}, "HSE06 against r²SCAN": {"on_each_member's_sign": {"agree": 8, "disagree": 0}, "on_each_pair's_order": {"agree": 28, "disagree": 0}, "mean_absolute_difference_as_percent_of_the_mean_size": 1.5, "mean_absolute_difference_in_changes_between_members_as_percent_of_their_mean_size": 8.7}}}, {"quantity": "the size of ⁶⁷Zn's C_Q at the nearest metal to an H on metal at charge 0, in MHz", "methods_and_checks": ["Plane-wave PAW DFT in VASP 6.6.1, with the potentials In_d, Ga_d_GW, Zn, O and H, at 450 eV, in a periodic amorphous cell of about 72 metal atoms, made self-consistent at the one k-point (¼, ¼, ¼). Each run begins with a rough one in PBEsol, which in a charged cell gives a BRMIX warning, as it starts from neutral atoms. Every run is a single point at a structure that r²SCAN relaxed in our DFT code, in a cell that a learned potential had quenched. A defect's structure is a minimum from a search about one site. It needn't be the lowest there, nor its charge the stable one. The cell has one defect for about 100 O, and a uniform background cancels any charge. Its O are matched to the perfect film's by the least movement, which also names any vacant site, and a distance from the defect is from the nearest of that site and its H. r²SCAN and LAK are meta-GGAs, and HSE06 is a screened hybrid. A quadrupole coupling, as NMR sees it, is C_Q = eQV_zz/h, where V_zz is the largest principal value in size of the electric field gradient at the nucleus, with the atoms at rest and no spin. η is that tensor's asymmetry, from 0 to 1, and near 1 the sign of C_Q means little. Q is 2.85783 for ²H, −25.58 for ¹⁷O, 772 for ¹¹⁵In, 107 for ⁷¹Ga and 122 for ⁶⁷Zn, in mb (Pyykkö, Mol. Phys. 116, 1328, 2018), the last good to 8%. The cores are frozen, so their polarisation is left out. The atoms described are any H, any hydroxyl's O, the nearest metal to any H on metal and, where electrons are trapped, the nearby metal or pair of metals whose spheres gain most s electrons in r²SCAN. Beside an H, those must also match the metals that hold the electrons in our DFT code. If that leaves no O or no metal, the most changed one is added, which is that within 4 Å whose 1s level the defect moves most, up or down. In, Ga and Zn count as bonded to O within 2.65, 2.35 and 2.5 Å, and to H within 2.45, 2.2 and 2.25, and H to O within 1.3. Against PySCF's r²SCAN with all electrons in 11 small molecules, the gradients at In, Ga and Zn were on average 10 to 12% too small with the usual potentials, and 2 to 4% with semicore ones, which free the next s and p shells. With either they were about 4% too small at O, and 3% too large at H. In four cells of amorphous InGaZnO₄, semicore potentials raised In's by 10%, Ga's by 9% and Zn's by 4%. No value here is corrected for that. In five defects' cells with the usual potentials, a cutoff of 600 eV or four k-points moved an element's in r²SCAN by under 1% on average. No larger cell was tried, and no second code has repeated a film. Against seven measured couplings of Zn, Ga and O in crystalline oxides and hydroxides, r²SCAN's median miss was 20%, which misses our bar of 15%, LAK's 20% and HSE06's 18%. r²SCAN's were 20 to 26% too small at three Ga, 43% at the one Zn, and up to 17% too large at three O. With semicore potentials, which we tried afterwards, its median miss was 18%. We found none at In or H, or in a film."], "members": [{"note": "Its form leaves a lasting rearrangement of the film.", "r²SCAN": 15.3, "HSE06": 15.7}, {"member": "cell 2, site 117, Zn 54 (3 O and 1 H)", "r²SCAN": 24.8, "LAK": 25.0, "HSE06": 25.6}, {"member": "cell 3, site 140, Zn 70 (2 O and 2 H)", "note": "Its form leaves a lasting rearrangement of the film.", "r²SCAN": 34.1, "LAK": 34.5, "HSE06": 35.0}, {"member": "cell 4, site 124, Zn 52 (3 O and 1 H)", "note": "Its form leaves a lasting rearrangement of the film.", "r²SCAN": 16.1, "LAK": 16.3, "HSE06": 16.5}, {"member": "cell 7, site 142, Zn 58 (3 O and 1 H)", "note": "Its form leaves a lasting rearrangement of the film.", "r²SCAN": 25.1, "LAK": 25.4, "HSE06": 25.9}]}, {"quantity": "the size of ¹¹⁵In's C_Q at the nearest metal to an H on metal at charge 0, in MHz", "methods_and_checks": ["Plane-wave PAW DFT in VASP 6.6.1, with the potentials In_d, Ga_d_GW, Zn, O and H, at 450 eV, in a periodic amorphous cell of about 72 metal atoms, made self-consistent at the one k-point (¼, ¼, ¼). Each run begins with a rough one in PBEsol, which in a charged cell gives a BRMIX warning, as it starts from neutral atoms. Every run is a single point at a structure that r²SCAN relaxed in our DFT code, in a cell that a learned potential had quenched. A defect's structure is a minimum from a search about one site. It needn't be the lowest there, nor its charge the stable one. The cell has one defect for about 100 O, and a uniform background cancels any charge. Its O are matched to the perfect film's by the least movement, which also names any vacant site, and a distance from the defect is from the nearest of that site and its H. r²SCAN and LAK are meta-GGAs, and HSE06 is a screened hybrid. A quadrupole coupling, as NMR sees it, is C_Q = eQV_zz/h, where V_zz is the largest principal value in size of the electric field gradient at the nucleus, with the atoms at rest and no spin. η is that tensor's asymmetry, from 0 to 1, and near 1 the sign of C_Q means little. Q is 2.85783 for ²H, −25.58 for ¹⁷O, 772 for ¹¹⁵In, 107 for ⁷¹Ga and 122 for ⁶⁷Zn, in mb (Pyykkö, Mol. Phys. 116, 1328, 2018), the last good to 8%. The cores are frozen, so their polarisation is left out. The atoms described are any H, any hydroxyl's O, the nearest metal to any H on metal and, where electrons are trapped, the nearby metal or pair of metals whose spheres gain most s electrons in r²SCAN. Beside an H, those must also match the metals that hold the electrons in our DFT code. If that leaves no O or no metal, the most changed one is added, which is that within 4 Å whose 1s level the defect moves most, up or down. In, Ga and Zn count as bonded to O within 2.65, 2.35 and 2.5 Å, and to H within 2.45, 2.2 and 2.25, and H to O within 1.3. Against PySCF's r²SCAN with all electrons in 11 small molecules, the gradients at In, Ga and Zn were on average 10 to 12% too small with the usual potentials, and 2 to 4% with semicore ones, which free the next s and p shells. With either they were about 4% too small at O, and 3% too large at H. In four cells of amorphous InGaZnO₄, semicore potentials raised In's by 10%, Ga's by 9% and Zn's by 4%. No value here is corrected for that. In five defects' cells with the usual potentials, a cutoff of 600 eV or four k-points moved an element's in r²SCAN by under 1% on average. No larger cell was tried, and no second code has repeated a film. Against seven measured couplings of Zn, Ga and O in crystalline oxides and hydroxides, r²SCAN's median miss was 20%, which misses our bar of 15%, LAK's 20% and HSE06's 18%. r²SCAN's were 20 to 26% too small at three Ga, 43% at the one Zn, and up to 17% too large at three O. With semicore potentials, which we tried afterwards, its median miss was 18%. We found none at In or H, or in a film."], "members": [{"member": "cell 2, site 117, In 7 (4 O and 1 H)", "r²SCAN": 244.0, "LAK": 240.0, "HSE06": 255.0}, {"member": "cell 4, site 124, In 1 (5 O and 1 H)", "note": "Its form leaves a lasting rearrangement of the film.", "r²SCAN": 215.0, "LAK": 210.0, "HSE06": 228.0}, {"member": "cell 8, site 75, In 17 (5 O and 1 H)", "r²SCAN": 299.0, "LAK": 296.0, "HSE06": 315.0}], "agreement": {"margin": 2.0, "all methods": {"on_each_member's_sign": {"agree": 3, "disagree": 0}, "on_each_pair's_order": {"agree": 3, "disagree": 0}}, "LAK against r²SCAN": {"on_each_member's_sign": {"agree": 3, "disagree": 0}, "on_each_pair's_order": {"agree": 3, "disagree": 0}, "mean_difference": -4.0, "mean_absolute_difference_as_percent_of_the_mean_size": 1.6, "mean_absolute_difference_in_changes_between_members_as_percent_of_their_mean_size": 2.4}, "HSE06 against r²SCAN": {"on_each_member's_sign": {"agree": 3, "disagree": 0}, "on_each_pair's_order": {"agree": 3, "disagree": 0}, "mean_difference": 13.3, "mean_absolute_difference_as_percent_of_the_mean_size": 5.3, "mean_absolute_difference_in_changes_between_members_as_percent_of_their_mean_size": 6.0}}}]}